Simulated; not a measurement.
{"formula": "CaCo2Si", "space_group": "R-3m", "property": "magnetic ground state among collinear orders", "method": {"name": "r²SCAN", "program": "dft", "known_error": "On metals of V to Ni other than oxides and halides in our tests, it told rightly whether a magnet has a net moment or is an antiferromagnet in 82 of 96, made strong magnets' net moments 14% too large on average, and gave moments to 13 of 22 that have no magnetic order. Its competing phases and elements may have used any of our builds. Put on one zero, their energies agreed within 0.13 meV per atom in nine of ten, but about one magnetic run in fifty ended in another state."}, "notes": ["The moments are spins alone, and a site's is that within a sphere whose radius is about 0.4 of its atom's shortest bond.", "The polarisation is averaged over about 0.1 eV.", "Moments that are too large can reverse the polarisation's sign, as they do in iron.", "r²SCAN puts the magnetic metals Cr, Fe and Co too low in energy beside many of their compounds, so one that has been made can seem unstable, most of all where that element is among its competing phases.", "In our tests r²SCAN made most magnetic metals' net moments too large, a few by over half. A weak moment can be several times too large, and even a large one may not be real."], "caution": "Some of these results are doubtful; see the notes after them.", "structure": {"cell": {"a": 4.034, "c": 15.282}, "sites": [["Ca", "3a", 0, 0, 0], ["Co", "6c", 0, 0, 0.1797], ["Si", "3b", 0, 0, 0.5]], "relaxed_in": "r²SCAN", "starting_structure": "a calculated one from the Alexandria database"}, "values": {"magnetic_order": "ferromagnetic", "kind_of_order_is_decided_in_this_method": true, "net_moment_μB_per_formula_unit": 3.07, "magnetisation_T": 0.5, "site_moments_μB": {"Ca": -0.05, "Co": 1.65}, "spin_polarisation_at_fermi_level_percent": 29, "list_of_orders": [{"order": "parallel spins", "energy_meV_per_magnetic_atom": 0}, {"order": "spins opposed in none of the Co–Co pairs at 2.36 Å and all at 5.25 Å", "energy_meV_per_magnetic_atom": 3.6}, {"order": "spins opposed in 1/6 of the Co–Co pairs at 2.36 Å and 5/6 at 5.25 Å", "energy_meV_per_magnetic_atom": 83}, {"order": "spins opposed in 1/3 of the Co–Co pairs at 2.36 Å and 1/3 at 5.25 Å", "energy_meV_per_magnetic_atom": 169}, {"order": "spins opposed in all of the Co–Co pairs at 2.36 Å and all at 5.25 Å (0.5 μB on Co)", "energy_meV_per_magnetic_atom": 278}]}, "ground_state": {"method": "r²SCAN", "program": "dft", "energy_above_hull_meV_per_atom": 45}, "notes_on_the_results": {"notes": ["By their coarse meshes of k-points, the list's energies can be several meV off.", "This is the lowest state found from ten collinear starts. The list's distances and energies, per Co, are from rougher runs with fewer k-points, on the structure relaxed from parallel spins. With the full k-points, and relaxed only where that promised a gain, the best other state lies 4.1 meV per Co higher. The list leaves out further states, from +169 up."]}}